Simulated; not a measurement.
{"formula": "C16H19NO", "space_group": "P-1", "property": "spin–orbit splittings at the band edges", "method": {"name": "r²SCAN with spin–orbit coupling", "program": "dft", "known_error": "In our tests on 11 semiconductors with no atom heavier than tellurium, r²SCAN's split-off energies were typically 5% under the measured ones (in Carrier and Wei, arXiv:cond-mat/0403409), while its gaps are usually too narrow, and its spin splittings have had only one test against measurement (Sakano et al., arXiv:1205.3005)."}, "notes": ["The bands, and so the gap, were made self-consistent with spin–orbit coupling, with no atom moved.", "The crystal has an inversion, which with time reversal keeps every level twofold, so no band's spins are split.", "Coordinates of k are in the reciprocal axes of the conventional cell.", "The remaining notes are on the crystal's structure and ground state.", "In a crystal of molecules, the gap in r²SCAN+rVV10 was typically 35 to 45% narrower than by G₀W₀ in our tests."], "values": {"r²SCAN_gap_without_the_coupling_eV": 2.8, "r²SCAN_gap_with_the_coupling_eV": 2.8, "valence_top_at": "zone-boundary point k = (0, 0, 0.5)", "conduction_bottom_at": "near k = (0.42, −0.25, 0.5)", "valence_spin_splitting_meV": 0, "valence_spin_splitting_coefficient_α_eV_Å": 0, "conduction_spin_splitting_meV": 0, "conduction_spin_splitting_coefficient_α_eV_Å": 0}, "structure": {"cell": {"a": 5.171, "b": 9.166, "c": 13.631, "alpha": 88.42, "beta": 89.04, "gamma": 78.01}, "sites": [["C", "2i", 0.0408, 0.2106, 0.0385], ["C", "2i", 0.0496, 0.5255, 0.1851], ["C", "2i", 0.0806, 0.2697, 0.9393], ["C", "2i", 0.0901, 0.0251, 0.2271], ["C", "2i", 0.0927, 0.9833, 0.3259], ["C", "2i", 0.1379, 0.3816, 0.7442], ["C", "2i", 0.1374, 0.4374, 0.6396], ["C", "2i", 0.1468, 0.6213, 0.1053], ["C", "2i", 0.1967, 0.5947, 0.6342], ["C", "2i", 0.2612, 0.1146, 0.1921], ["C", "2i", 0.263, 0.0297, 0.3905], ["C", "2i", 0.2926, 0.2142, 0.8823], ["C", "2i", 0.3034, 0.2588, 0.7798], ["C", "2i", 0.3242, 0.3355, 0.5714], ["C", "2i", 0.4383, 0.1152, 0.3547], ["C", "2i", 0.4393, 0.1568, 0.2561], ["H", "2i", 0.0405, 0.0867, 0.6483], ["H", "2i", 0.0431, 0.0113, 0.8224], ["H", "2i", 0.0664, 0.5531, 0.3864], ["H", "2i", 0.0551, 0.5534, 0.8482], ["H", "2i", 0.067, 0.6724, 0.6817], ["H", "2i", 0.2174, 0.4576, 0.224], ["H", "2i", 0.2599, 0.5517, 0.049], ["H", "2i", 0.1734, 0.64, 0.5591], ["H", "2i", 0.2835, 0.2235, 0.5704], ["H", "2i", 0.2607, -0.0019, 0.4678], ["H", "2i", 0.3072, 0.3812, 0.4964], ["H", "2i", 0.2836, 0.6837, 0.1369], ["H", "2i", 0.4334, 0.1924, 0.0694], ["H", "2i", 0.4013, 0.5894, 0.6558], ["H", "2i", 0.4518, 0.1278, 0.9109], ["H", "2i", 0.4502, 0.1911, 0.7332], ["H", "2i", 0.4219, 0.7786, 0.7726], ["H", "2i", 0.4249, 0.8488, 0.5966], ["H", "2i", 0.5297, 0.3248, 0.5938], ["O", "2i", 0.1839, 0.7925, 0.93], ["N", "2i", 0.2632, 0.1632, 0.0935]], "relaxed_in": "r²SCAN+rVV10", "starting_structure": "a measured one from the Crystallography Open Database"}, "ground_state": {"method": "r²SCAN+rVV10", "program": "dft", "energy_above_hull_meV_per_atom": 135, "magnetic_order": "none"}, "notes_on_the_results": {"notes": ["Without the coupling, neither edge is a threefold level that lies clear of the other bands, so no split-off energy is given.", "The remaining notes are on the crystal's structure and ground state.", "Its volume ends 8% smaller and its cell's b ends 6% shorter than in the measured structure from which it began. The calculation leaves out thermal and zero-point expansion."]}, "run_times": {"this_property": ["r²SCAN single point, 2 runs (74 atoms): 10 s (16 k-points) and 29 s (64 k-points) on 16 vCPUs (Intel Xeon).", "r²SCAN single point with band energies, 3 runs (74 atoms, 16 k-points): from 14 s (bands at 15 k-points) to 29 s (bands at 71 k-points) on 16 vCPUs (Intel Xeon), summing to 61 s.", "r²SCAN+SOC single point with band energies (74 atoms, 16 k-points, with a search for the band edges over many further k-points): 42 s on 16 vCPUs (Intel Xeon).", "Together these used 38 vCPU-minutes."]}}